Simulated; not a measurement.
{"formula": "La2Mg16Bi", "space_group": "R3m", "property": "plasma frequency and Fermi velocity", "method": {"name": "r²SCAN", "program": "The DFT code and BoltzTraP2 26.3.1", "known_error": "In our tests on 28 metals, its plasma frequencies missed the measured ones by 13% in the median and were mostly too high, most of all in the magnets Fe and FeSn, at 1.7 and 2.6 times the measured."}, "notes": ["BoltzTraP2 interpolated the bands from 1008 irreducible k-points. The sums over the Fermi surface are at 300 K, without spin–orbit coupling. The plasma frequency is Drude's, unscreened. All electrons are taken to have one mean free path λ, which isn't calculated. Correlations that make electrons heavier are left out."], "values": {"plasma_frequency_eV": 2.45, "rms_fermi_velocity_1e5_m_per_s": 3.74, "resistivity_times_mean_free_path_1e-16_ohm_m2": 34.7, "lowest_plasma_frequency_eV": 2.39, "highest_plasma_frequency_eV": 2.57, "resistivity_times_mean_free_path_along_best_axis_1e-16_ohm_m2": 34.5, "resistivity_times_mean_free_path_along_worst_axis_1e-16_ohm_m2": 35.2}, "structure": {"cell": {"a": 10.411, "c": 15.175}, "sites": [["La", "3a", 0, 0, 0], ["La", "3a", 0, 0, 0.3391], ["Mg", "3a", 0, 0, 0.5756], ["Mg", "9b", 0.1634, 0.8366, 0.5021], ["Mg", "9b", 0.1652, 0.8348, 0.1577], ["Mg", "9b", 0.1741, 0.8259, 0.8457], ["Mg", "18c", 0.0241, 0.3574, 0.3348], ["Bi", "3a", 0, 0, 0.773]], "relaxed_in": "r²SCAN", "starting_structure": "a calculated one from the Alexandria database"}, "ground_state": {"method": "r²SCAN", "program": "dft", "energy_above_hull_meV_per_atom": 61, "magnetic_order": "none"}, "notes_on_the_results": {"notes": ["The plasma frequency is 2.39 eV in the ab plane and 2.57 along c, with a root mean square of 2.45. On their own k-mesh, these sums have 0.41 states per eV and atom at the Fermi level.", "The resistivity times λ is 34.5 × 10⁻¹⁶ Ω m² in the ab plane and 35.2 along c, with a harmonic mean of 34.7."]}, "run_times": {"this_property": ["r²SCAN single point with band energies, 9 runs (19 atoms, 108 k-points): from 29 s (bands at 58 k-points) to 2.2 min (bands at 320 k-points) on 16 vCPUs, summing to 12 min.", "BoltzTraP2, band interpolation and Boltzmann transport, 5 runs (19 atoms): from 2 s (6 bands, 144 irreducible k-points) to 10 s (7 bands, 1,008 irreducible k-points) on 4 vCPUs (AMD EPYC), summing to 21 s.", "Together these used 3.1 vCPU-hours."]}}